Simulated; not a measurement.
{"formula": "ZnSnSb2", "space_group": "I-42d", "property": "Seebeck coefficient against doping and temperature", "of": {"carriers": "electrons"}, "method": {"name": "Boltzmann equation at a constant relaxation time, on r²SCAN's bands with spin–orbit coupling and without rVV10", "program": "The DFT code and BoltzTraP2 26.3.1", "known_error": "In our tests on six undoped semimetals at 300 K, it had the wrong sign in four, and missed the measured coefficients by 9 to 177 μV/K. In our tests on 18 doped crystals with gaps under 1 eV in r²SCAN, it missed 76 measured coefficients by 24 μV/K in the median, and nine in ten by under 100."}, "notes": ["BoltzTraP2 interpolated the bands from 221 k-points that symmetry leaves distinct, and misses further points near the edges by about 3 meV.", "The undoped values hang on the gap, and the coefficient above all on the assumption that electrons and holes have the same relaxation time.", "Each mass is that of one parabolic band with as many electrons and the same conductivity or Seebeck coefficient. Those are of the electrons alone, and count the undoped crystal's own among them.", "The values without an axis are for grains of all orientations side by side.", "While one sign of carrier conducts, the coefficient depends on how the relaxation time changes with energy, and not on its length. The second set of values has scattering in proportion to the density of states, which in doped crystals missed measurements by more, nearly always falling short, and sometimes had the wrong sign.", "Doping only moves the Fermi level in the static crystal's bands, which is crude at 10²¹ per cm³. Phonon drag and polarons are left out, and whether the crystal can be so doped or so heated isn't calculated.", "The remaining notes are on the crystal's structure and ground state.", "With spin–orbit coupling a gap in r²SCAN+rVV10 is usually too narrow, so it needn't be nearer the real one than the gap without."], "caution": "Some of these results are doubtful; see the notes after them.", "structure": {"cell": {"a": 6.28, "c": 12.601}, "sites": [["Zn", "4a", 0, 0, 0], ["Sn", "4b", 0, 0, 0.5], ["Sb", "8d", 0.2233, 0.25, 0.125]], "relaxed_in": "r²SCAN+rVV10", "starting_structure": "a calculated one from the Materials Project"}, "values": {"net_doping_per_cm3": [1e+18, 1e+19, 1e+20, 1e+21], "seebeck_coefficient_microvolt_per_K": {"300 K": [-163, -160, -83, null], "600 K": [-155, -244, -151, null], "900 K": [-117, -183, -201, null]}, "seebeck_coefficient_with_scattering_by_density_of_states_microvolt_per_K": {"300 K": [8, 119, -25, null], "600 K": [-49, 21, 41, null], "900 K": [-48, -27, 48, null]}, "seebeck_coefficient_by_axis_microvolt_per_K": {"a": {"300 K": [-165, -160, -82, null], "600 K": [-159, -245, -151, null], "900 K": [-123, -188, -203, null]}, "c": {"300 K": [-158, -158, -84, null], "600 K": [-145, -242, -151, null], "900 K": [-104, -173, -198, null]}}, "conductivity_over_relaxation_time_1e18_per_ohm_m_s": {"300 K": [0.48, 2.2, 16, null], "600 K": [0.99, 2.1, 15, null], "900 K": [2.9, 3.4, 13, null]}, "conductivity_over_relaxation_time_by_axis_1e18_per_ohm_m_s": {"a": {"300 K": [0.5, 2.3, 17, null], "600 K": [1.0, 2.2, 15, null], "900 K": [3.0, 3.5, 14, null]}, "c": {"300 K": [0.46, 2.0, 15, null], "600 K": [0.93, 1.9, 14, null], "900 K": [2.7, 3.1, 12, null]}}, "undoped_seebeck_coefficient_microvolt_per_K": {"300 K": -112, "600 K": -121, "900 K": -108}, "undoped_seebeck_coefficient_with_scattering_by_density_of_states_microvolt_per_K": {"300 K": -82, "600 K": -60, "900 K": -51}, "undoped_seebeck_coefficient_by_axis_microvolt_per_K": {"a": {"300 K": -114, "600 K": -126, "900 K": -114}, "c": {"300 K": -106, "600 K": -110, "900 K": -95}}, "undoped_conductivity_over_relaxation_time_1e18_per_ohm_m_s": {"300 K": 0.18, "600 K": 0.93, "900 K": 2.9}, "undoped_conductivity_over_relaxation_time_by_axis_1e18_per_ohm_m_s": {"a": {"300 K": 0.19, "600 K": 0.96, "900 K": 3.0}, "c": {"300 K": 0.17, "600 K": 0.88, "900 K": 2.7}}, "undoped_carriers_of_each_sign_per_cm3": {"300 K": 1.9e+17, "600 K": 3e+18, "900 K": 1.2e+19}, "fermi_level_above_the_conduction_band_bottom_eV": {"300 K": [0.09, 0.17, 0.3, null], "600 K": [0.05, 0.11, 0.27, null], "900 K": [0.04, 0.07, 0.22, null]}, "conductivity_mass_in_electron_masses": {"300 K": [0.06, 0.13, 0.18, null], "600 K": [0.13, 0.15, 0.19, null], "900 K": [0.19, 0.19, 0.21, null]}, "seebeck_mass_in_electron_masses": {"300 K": [0.073, 0.31, 0.62, null], "600 K": [0.32, 0.43, 0.67, null], "900 K": [0.59, 0.61, 0.74, null]}, "highest_power_factor_over_relaxation_time_1e10_W_per_m_K2_s": {"300 K": 11, "600 K": 39, "900 K": 72}, "doping_at_that_power_factor_per_cm3": {"300 K": 5e+20, "600 K": 4e+20, "900 K": 4e+20}, "seebeck_coefficient_at_that_power_factor_microvolt_per_K": {"300 K": -44, "600 K": -92, "900 K": -122}, "with_a_coefficient_of_at_least_100_microvolt_per_K": {"highest_power_factor_over_relaxation_time_1e10_W_per_m_K2_s": {"300 K": 11, "600 K": 39}, "doping_at_that_power_factor_per_cm3": {"300 K": 6e+19, "600 K": 3e+20}, "seebeck_coefficient_at_that_power_factor_microvolt_per_K": {"300 K": -100, "600 K": -100}}, "gap_of_these_bands_eV": 0.05}, "ground_state": {"method": "r²SCAN+rVV10", "program": "dft", "energy_above_hull_meV_per_atom": 0, "magnetic_order": "none"}, "notes_on_the_results": {"notes": ["The undoped crystal's own electrons and holes change the coefficient by 10 μV/K or more up to 10¹⁹ per cm³ at 600 K and up to 10¹⁹ at 900 K, and the second set's often at heavier doping and lower temperature too. Those values hang on the gap, and on giving electrons and holes the same relaxation time. r²SCAN usually makes a gap too narrow.", "The bands have a gap of 0.05 eV, against a gap of 0.26 eV without spin–orbit coupling. A narrow gap or an overlap can change much with the method, and these results with it.", "Within 0.3 eV of their bottom, the conduction bands have minima at Γ (one valley), at the zone-boundary point k = (0.5, 0.5, 0) (2 valleys, 0.15 eV higher) and at the zone-boundary point k = (0.5, 0.5, 0) (2 valleys, 0.23 eV higher). Here k is in the reciprocal axes of the conventional cell. Valleys with a barrier of under 15 meV between them count as one.", "A null Seebeck coefficient at one doping is where the Fermi level would lie over 0.5 eV beyond the gap, which wasn't calculated.", "The highest power factor is sought among the dopings of 10¹⁷ to 10²¹ per cm³ that give the coefficient the carriers' own sign, and leave the Fermi level within 0.5 eV of the gap. At 300 and 600 K its coefficient is under 100 μV/K in size, so the carriers' own conduction of heat would leave a poor thermoelectric.", "The remaining notes are on the crystal's structure and ground state.", "In r²SCAN+rVV10, a gap as narrow as this crystal's is often half the real one, or less."]}, "run_times": {"this_property": ["r²SCAN single point, 2 runs (8 atoms): 13 s (36 k-points) and 24 s (147 k-points) on 4 vCPUs (Intel Xeon).", "r²SCAN single point with band energies, 4 runs (8 atoms, 5×5×5 k-mesh): from 11 s (bands at 14 k-points) to 26 s (bands at 61 k-points) on 4 vCPUs (AMD EPYC), summing to 60 s.", "r²SCAN+SOC single point with band energies, 4 runs (8 atoms, 75 k-points): from 30 s (bands at 20 k-points) to 84 s (bands at 89 k-points) on 16 vCPUs (AMD EPYC), summing to 3.6 min.", "BoltzTraP2, band interpolation and Boltzmann transport (8 atoms, 14 bands, 221 irreducible k-points): 9 s on 4 vCPUs (AMD EPYC).", "BoltzTraP2, band interpolation and search for valleys (8 atoms, 14 bands, 221 irreducible k-points): 8 s on 4 vCPUs (AMD EPYC).", "Together these used 65 vCPU-minutes."]}}